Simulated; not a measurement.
{"material": "amorphous Tb₀.₆In₀.₄O₁.₅ on monolayer WSe₂", "family": "amorphous insulators on monolayer channels", "design": {"channel": "WSe2", "host": "Tb", "guest": "In", "share": 0.4, "nitrogen": 0}, "what": "one cell of amorphous Tb₀.₆In₀.₄O₁.₅", "formula": "In16Tb24O60", "method": "Quenched from the melt with the learned potential PET-MAD, which also gave the vibrations, and relaxed with its cell in r²SCAN (our DFT code). The gap with vibrations is from one snapshot, so its difference from the gap at rest is noisy. A gap is at Γ. It passes over one filled level for every 20 anions, and up to as many empty ones that are spread over fewer than ten atoms. The optical permittivity is from r²SCAN in VASP.", "check_against_measurements": {"summary": "This method failed its check, against 20 barriers for holes by photoemission on MoS₂ and WS₂ of one or more layers. A change of insulator was 1.31 eV off (root mean square), where 0.5 was allowed and predicting no change gives 1.28. The values were 1.0 eV off, and the worst, one each of TiO₂ and ZnO, 2.5 eV. Three changes of channel on silica were 0.95 eV off, against 0.57. Six conduction edges by internal photoemission were from 0.4 eV too low to 1.4 eV too high. These figures are from before hydrogen was tethered to the anions in the melt. The channel's gap, which the barrier for electrons subtracts, is unchecked, as are the density, the permittivity and the bonds.", "properties": {}}, "known_limit": "Where our DFT code holds a lanthanide's 4f shell in the core, it uses pslibrary's PAW files with an added f projector. That projector was set by agreement with VASP, so a repeat in VASP isn't wholly independent.", "caveats": ["The learned potential treated Tb as Y. DFT has Tb with its 4f shell in the core, so the edges leave out any 4f levels.", "By our own rule, a cell is partly crystallised if its cations' strongest Bragg peak is over half a perfect crystal's. Glassy ones have 0.15 to 0.4 of it, and some lie between.", "The hybrid's gaps of these glasses can miss those of real films by about 2 eV either way. Silica's is 9.9 eV against a measured 8.9 (Afanas'ev and Stesmans, 2000)."], "quench_ps": 13.8, "partly_crystallised": false, "density_g_cm3": 7.426, "optical_permittivity_zz": 4.0, "gap_ev": {"r2scan": 2.559, "hse06": 3.535, "dielectric_dependent_pbe0": 4.27, "dielectric_dependent_pbe0_with_vibrations": 4.043}, "cations": {"In": {"anions_around": 5.125, "median_bond_angstrom": 2.149}, "Tb": {"anions_around": 6.375, "median_bond_angstrom": 2.308}}, "largest_force_left_ev_angstrom": 0.029, "structure_from_learned_potential": {"lattice_angstrom": [[11.355, 0.0, 0.0], [0.0, 11.355, 0.0], [0.0, 0.0, 11.355]], "sites_fractional": [["O", 0.032, 0.2908, 0.9851], ["In", 0.4836, 0.3356, 0.4605], ["Tb", 0.2007, 0.8167, 0.5076], ["O", 0.7302, 0.8648, 0.0795], ["In", 0.3078, 0.9258, 0.9205], ["O", 0.1837, 0.1638, 0.2387], ["Tb", 0.0095, 0.1265, 0.5995], ["In", 0.8096, 0.4378, 0.3198], ["O", 0.0334, 0.7157, 0.449], ["Tb", 0.6412, 0.5015, 0.0519], ["Tb", 0.9092, 0.8703, 0.4503], ["O", 0.9235, 0.0395, 0.7815], ["O", 0.6638, 0.2861, 0.4284], ["O", 0.3945, 0.1882, 0.5382], ["O", 0.8363, 0.0371, 0.5294], ["Tb", 0.1059, 0.7638, 0.9963], ["O", 0.1219, 0.213, 0.726], ["O", 0.7229, 0.5249, 0.4669], ["Tb", 0.0947, 0.3163, 0.3438], ["O", 0.4002, 0.0184, 0.2318], ["O", 0.3839, 0.9495, 0.7578], ["In", 0.7176, 0.6853, 0.5739], ["O", 0.9303, 0.0046, 0.3131], ["O", 0.2713, 0.7241, 0.8892], ["O", 0.0017, 0.7517, 0.1695], ["O", 0.9041, 0.2721, 0.5131], ["O", 0.524, 0.8135, 0.2576], ["O", 0.0475, 0.5803, 0.9351], ["O", 0.3384, 0.374, 0.0618], ["Tb", 0.0827, 0.9999, 0.2007], ["Tb", 0.598, 0.6425, 0.3281], ["Tb", 0.0966, 0.622, 0.2814], ["O", 0.1446, 0.4462, 0.2041], ["O", 0.712, 0.3554, 0.1739], ["O", 0.5312, 0.1487, 0.0629], ["O", 0.7529, 0.6394, 0.9683], ["Tb", 0.2992, 0.0848, 0.3911], ["O", 0.5143, 0.5909, 0.9121], ["In", 0.6256, 0.7716, 0.9073], ["Tb", 0.4523, 0.4188, 0.8248], ["O", 0.9144, 0.2741, 0.2614], ["O", 0.1568, 0.4947, 0.6068], ["O", 0.2476, 0.6492, 0.1334], ["Tb", 0.7593, 0.3516, 0.5971], ["In", 0.39, 0.6603, 0.0194], ["O", 0.4231, 0.424, 0.6248], ["Tb", 0.5738, 0.9147, 0.4157], ["Tb", 0.8944, 0.6246, 0.831], ["In", 0.6269, 0.1987, 0.8959], ["O", 0.1861, 0.9198, 0.3431], ["Tb", 0.3415, 0.1832, 0.1104], ["Tb", 0.1562, 0.4318, 0.0045], ["O", 0.128, 0.9202, 0.8634], ["In", 0.9953, 0.567, 0.5556], ["O", 0.4672, 0.8369, 0.0026], ["O", 0.6214, 0.723, 0.7316], ["Tb", 0.7434, 0.0045, 0.6925], ["Tb", 0.3268, 0.8259, 0.2436], ["O", 0.3058, 0.6926, 0.6286], ["O", 0.0657, 0.9371, 0.5782], ["O", 0.7627, 0.1427, 0.0055], ["O", 0.6992, 0.199, 0.7147], ["Tb", 0.4624, 0.806, 0.6553], ["In", 0.8964, 0.23, 0.0858], ["O", 0.6269, 0.3794, 0.9099], ["O", 0.2654, 0.3972, 0.4199], ["In", 0.8319, 0.7242, 0.1202], ["O", 0.6704, 0.9536, 0.8685], ["Tb", 0.8137, 0.1433, 0.3765], ["In", 0.2006, 0.6055, 0.7615], ["Tb", 0.3467, 0.4642, 0.2357], ["In", 0.333, 0.5549, 0.5068], ["In", 0.597, 0.2253, 0.2228], ["In", 0.4596, 0.0957, 0.6821], ["O", 0.6525, 0.0604, 0.2898], ["O", 0.9208, 0.8051, 0.9129], ["O", 0.461, 0.223, 0.8082], ["O", 0.8394, 0.8134, 0.6444], ["In", 0.0009, 0.8686, 0.7399], ["O", 0.5759, 0.9745, 0.6032], ["O", 0.4964, 0.5752, 0.1604], ["Tb", 0.5677, 0.9627, 0.1266], ["O", 0.376, 0.9137, 0.4791], ["O", 0.4725, 0.5066, 0.3896], ["O", 0.4327, 0.2747, 0.2841], ["O", 0.2619, 0.4503, 0.834], ["In", 0.8361, 0.9733, 0.9599], ["O", 0.9803, 0.4876, 0.3829], ["O", 0.5447, 0.7271, 0.5006], ["O", 0.1513, 0.1894, 0.4843], ["O", 0.8532, 0.5201, 0.6689], ["Tb", 0.0905, 0.1202, 0.8895], ["O", 0.265, 0.1015, 0.9622], ["O", 0.2177, 0.8905, 0.094], ["Tb", 0.24, 0.315, 0.6166], ["O", 0.9782, 0.0555, 0.0472], ["O", 0.7388, 0.7929, 0.4059], ["O", 0.2658, 0.6729, 0.3719], ["O", 0.0441, 0.688, 0.7088], ["O", 0.7562, 0.5867, 0.2128]]}, "structure_after_r2scan": {"lattice_angstrom": [[11.583, 0.002, 0.13], [0.002, 11.215, 0.005], [0.13, 0.005, 11.382]], "sites_fractional": [["O", 0.0405, 0.2909, 0.9849], ["In", 0.4883, 0.3344, 0.467], ["Tb", 0.2029, 0.8215, 0.5021], ["O", 0.7545, 0.8885, 0.1084], ["In", 0.305, 0.9215, 0.9172], ["O", 0.1875, 0.1655, 0.2345], ["Tb", 0.0049, 0.1255, 0.5967], ["In", 0.8107, 0.4467, 0.3168], ["O", 0.0407, 0.7169, 0.4502], ["Tb", 0.6343, 0.5055, 0.0546], ["Tb", 0.9121, 0.87, 0.4516], ["O", 0.9214, 0.0344, 0.7861], ["O", 0.659, 0.2745, 0.451], ["O", 0.3916, 0.188, 0.5423], ["O", 0.8307, 0.0347, 0.5322], ["Tb", 0.1038, 0.7592, 0.9958], ["O", 0.1136, 0.2134, 0.7229], ["O", 0.7168, 0.5204, 0.4635], ["Tb", 0.0863, 0.3119, 0.3457], ["O", 0.4052, 0.0196, 0.2225], ["O", 0.3806, 0.9506, 0.7548], ["In", 0.7192, 0.6818, 0.5718], ["O", 0.9457, 0.0171, 0.3251], ["O", 0.2716, 0.723, 0.8836], ["O", 0.0032, 0.7564, 0.1725], ["O", 0.9041, 0.2733, 0.5076], ["O", 0.535, 0.8167, 0.2557], ["O", 0.0364, 0.5756, 0.9406], ["O", 0.345, 0.3738, 0.0596], ["Tb", 0.0899, 0.9985, 0.2004], ["Tb", 0.5957, 0.6383, 0.3266], ["Tb", 0.098, 0.622, 0.279], ["O", 0.1439, 0.4385, 0.2087], ["O", 0.6856, 0.3723, 0.1952], ["O", 0.5371, 0.1524, 0.0597], ["O", 0.7434, 0.649, 0.969], ["Tb", 0.307, 0.0936, 0.3848], ["O", 0.5108, 0.5926, 0.9095], ["In", 0.6125, 0.7628, 0.8977], ["Tb", 0.4493, 0.4174, 0.8248], ["O", 0.9044, 0.283, 0.2563], ["O", 0.1524, 0.4932, 0.6093], ["O", 0.2325, 0.6283, 0.1153], ["Tb", 0.7588, 0.3493, 0.6004], ["In", 0.3819, 0.6567, 0.0161], ["O", 0.4164, 0.4247, 0.6257], ["Tb", 0.5822, 0.9165, 0.4144], ["Tb", 0.8901, 0.6225, 0.834], ["In", 0.6357, 0.205, 0.897], ["O", 0.1983, 0.9233, 0.3393], ["Tb", 0.3451, 0.1794, 0.1021], ["Tb", 0.1592, 0.4376, 0.0097], ["O", 0.1268, 0.9164, 0.8627], ["In", 0.9965, 0.5681, 0.5568], ["O", 0.4639, 0.8337, 0.0061], ["O", 0.6162, 0.7282, 0.7217], ["Tb", 0.7416, 0.9927, 0.6983], ["Tb", 0.3399, 0.8298, 0.2388], ["O", 0.3016, 0.6925, 0.6216], ["O", 0.0639, 0.9352, 0.5787], ["O", 0.7706, 0.1514, 0.0043], ["O", 0.7101, 0.1937, 0.7218], ["Tb", 0.4574, 0.8058, 0.6461], ["In", 0.907, 0.2271, 0.0843], ["O", 0.63, 0.3877, 0.9059], ["O", 0.2544, 0.3965, 0.4196], ["In", 0.8363, 0.731, 0.1156], ["O", 0.6707, 0.9446, 0.886], ["Tb", 0.8098, 0.145, 0.3777], ["In", 0.2003, 0.605, 0.7575], ["Tb", 0.3425, 0.4589, 0.2378], ["In", 0.3264, 0.552, 0.5019], ["In", 0.5898, 0.2238, 0.2235], ["In", 0.462, 0.0973, 0.6829], ["O", 0.6533, 0.0637, 0.2887], ["O", 0.9208, 0.8022, 0.9206], ["O", 0.4716, 0.2219, 0.811], ["O", 0.8419, 0.8083, 0.6494], ["In", 0.001, 0.8662, 0.7417], ["O", 0.5772, 0.9752, 0.6059], ["O", 0.4852, 0.5834, 0.1605], ["Tb", 0.5787, 0.9607, 0.1171], ["O", 0.3831, 0.914, 0.4738], ["O", 0.4676, 0.5018, 0.3892], ["O", 0.4276, 0.2668, 0.2929], ["O", 0.2626, 0.4538, 0.8373], ["In", 0.8391, 0.9752, 0.9639], ["O", 0.9773, 0.4918, 0.3828], ["O", 0.5474, 0.7254, 0.4952], ["O", 0.1516, 0.1845, 0.4838], ["O", 0.8471, 0.5279, 0.6625], ["Tb", 0.0912, 0.1189, 0.8871], ["O", 0.2633, 0.1004, 0.9571], ["O", 0.2236, 0.883, 0.0921], ["Tb", 0.2363, 0.3116, 0.6127], ["O", 0.9821, 0.0541, 0.0497], ["O", 0.7438, 0.7931, 0.4119], ["O", 0.2684, 0.6713, 0.3615], ["O", 0.0428, 0.684, 0.7154], ["O", 0.7584, 0.5924, 0.2074]]}, "run_times": ["r²SCAN and HSE06 on the channel in our DFT code, 2 runs (3 to 12 atoms): 24 to 45 s each on 16 vCPUs (AMD EPYC, Intel Xeon).", "melt, quench and vibrations of the glass with PET-MAD, 6 runs (100 atoms): 1,605 to 2,419 s each on 4 vCPUs (AMD EPYC).", "r²SCAN relaxation of the glass in our DFT code, 6 runs (100 atoms): 94 to 527 s each on 16 vCPUs (AMD EPYC).", "levels of the glass in our DFT code, once with HSE06 and twice with dielectric-dependent PBE0, 6 runs (100 atoms): 306 to 399 s each on 16 vCPUs (AMD EPYC, Intel Xeon).", "melt and quench of the film with PET-MAD, 16 runs (137 atoms): 2,059 to 2,475 s each on 4 vCPUs (AMD EPYC).", "relaxation of the sheet on the film with PET-MAD and D3, 16 runs (173 atoms): 570 to 3,611 s each on 4 vCPUs (AMD EPYC).", "r²SCAN+rVV10 relaxation of the stack in our DFT code, 16 runs (173 atoms): 100 to 329 s each on 16 vCPUs (AMD EPYC, Intel Xeon)."]}